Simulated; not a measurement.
{"formula": "Na3(HSO4)(SO4)", "space_group": "P2_1/c", "property": "relaxed structure and formation energy", "method": {"name": "r²SCAN", "program": "dft", "known_error": "On oxides and halides in our tests, it missed measured formation enthalpies by 0.07 eV per atom and volumes by 1% on average. Its competing phases and elements may have used any of our builds. Put on one zero, their energies agreed within 0.13 meV per atom in nine of ten, but about one magnetic run in fifty ended in another state."}, "notes": ["A learned potential took the relaxation's first steps, and DFT finished it. No distortion of lower symmetry was looked for, except any that an order of spins or orbitals brings, so the crystal may be unstable against one.", "The hull is built from a list of measured and predicted phases of these elements, in the same method. Most of those were relaxed by a learned potential and then loosely by DFT, which in a few left the potential's cell as it was.", "A label such as Na1 counts that element's sites, in the structure's order.", "The formation energy is relative to bcc Na, H₂ molecules, orthorhombic S₈ and O₂ molecules.", "The gap in r²SCAN is typically 20 to 30% too narrow, by our tests."], "structure": {"cell": {"a": 8.673, "b": 9.616, "c": 9.081, "beta": 108.7}, "sites": [["Na", "2a", 0, 0, 0], ["Na", "2d", 0.5, 0, 0.5], ["Na", "4e", 0.1129, 0.1556, 0.3715], ["Na", "4e", 0.2354, 0.0029, 0.7734], ["H", "4e", 0.3993, 0.7326, 0.3817], ["S", "4e", 0.1351, 0.679, 0.9043], ["S", "4e", 0.3593, 0.1922, 0.1424], ["O", "4e", 0.0361, 0.5923, 0.7734], ["O", "4e", 0.09, 0.673, 0.3733], ["O", "4e", 0.1125, 0.6326, 0.05], ["O", "4e", 0.2441, 0.1254, 0.006], ["O", "4e", 0.3108, 0.6626, 0.9187], ["O", "4e", 0.3402, 0.1426, 0.2869], ["O", "4e", 0.3474, 0.1555, 0.6268], ["O", "4e", 0.4668, 0.6496, 0.3534]], "relaxed_in": "r²SCAN", "before_relaxation": {"source": "a measured one from the Crystallography Open Database", "space_group": "P2_1/c", "cell": {"a": 8.644, "b": 9.641, "c": 9.139, "beta": 108.79}, "sites": [["Na", "2a", 0, 0, 0], ["Na", "2d", 0.5, 0, 0.5], ["Na", "4e", 0.1133, 0.156, 0.3721], ["Na", "4e", 0.2452, 0.0061, 0.7768], ["H", "4e", 0.389, 0.743, 0.384], ["S", "4e", 0.1342, 0.6814, 0.9051], ["S", "4e", 0.3608, 0.1908, 0.1422], ["O", "4e", 0.0335, 0.5963, 0.7777], ["O", "4e", 0.0931, 0.6719, 0.3752], ["O", "4e", 0.1166, 0.6356, 0.0508], ["O", "4e", 0.2447, 0.124, 0.0082], ["O", "4e", 0.3092, 0.6624, 0.9153], ["O", "4e", 0.3406, 0.1434, 0.2853], ["O", "4e", 0.3457, 0.1581, 0.6251], ["O", "4e", 0.468, 0.6511, 0.3546]]}}, "values": {"formation_energy_eV_per_atom": -1.796, "energy_above_hull_meV_per_atom": 0, "cohesive_energy_eV_per_atom": 4.24, "band_gap_eV": 6.02, "gap_is_direct": true, "least_direct_gap_eV": 6.02, "density_g_per_cm3": 2.43, "volume_Å3_per_atom": 12.81, "magnetic_order": "none", "dimensions_of_bonding": 3, "is_polar": false, "nearest_neighbours_Å": {"H–O": 1.07, "S–O": 1.45, "Na–O": 2.21}, "neighbours": {"Na1 and Na4": "6 O at 2.30 to 2.56 Å", "Na2": "6 O (2 at 2.21, 2 at 2.41 and 2 at 2.51 Å) [NaO₆ octahedron, uneven bonds, angles 77 to 103°]", "Na3": "7 O at 2.30 to 2.86 Å [1 more O at 3.21 Å]", "H": "2 O at 1.07 and 1.37 Å (179° apart)", "S1 and S2": "4 O at 1.45 to 1.55 Å", "O1": "1 S at 1.48 Å and 4 Na (1 at 2.41, 2 at 2.56 and 1 at 2.86 Å)", "O2, O4 and O7": "1 S at 1.47 to 1.48 Å and 3 Na at 2.30 to 2.55 Å", "O3 and O6": "1 S at 1.45 to 1.47 Å and 2 Na at 2.30 to 2.41 Å", "O5": "1 H at 1.37 Å, 1 S at 1.50 Å and 1 Na at 2.21 Å", "O8": "1 H at 1.07 Å, 1 S at 1.55 Å and 1 Na at 2.40 Å"}, "shortest_distances_of_other_pairs_Å": {"Na–S": 3.06, "Na–Na": 3.26}, "lowest_mixture_of_other_formulas": [{"formula": "Na2SO4", "space_group": "Fddd", "share_of_atoms": 0.5, "formation_energy_eV_per_atom": -1.969, "structure_is_from": "the Materials Project"}, {"formula": "NaHSO4", "space_group": "P2_1/c", "share_of_atoms": 0.5, "formation_energy_eV_per_atom": -1.617, "structure_is_from": "the Materials Project"}], "energy_above_that_mixture_meV_per_atom": -3}, "measured": ["Measured at 294 K: a = 8.644 Å, b = 9.641 Å, c = 9.139 Å and β = 108.79° (Inorganic Chemistry, 2007; COD 4307403). The relaxed volume is 0.5% smaller. In the measured cell, the relaxed fractional coordinates put every atom but H within 0.09 Å of its measured place, and every H within 0.14 Å. A measured place of H is often rough, above all where it was found with X-rays, which hardly see H and put it too near the atom that it is bonded to.", "Measured: volume 12.90 Å³/atom (diffraction)."], "notes_on_the_results": {"notes": ["Through its 6 to 7 O, each Na shares faces with 0 to 2 Na, edges with 1 to 4 Na and 0 to 2 S, and corners with 0 to 3 Na and 3 to 6 S. Through its 4 O, S1 shares an edge with 1 Na, and corners with 8 Na. Through its 4 O, S2 shares an edge with 1 Na, and corners with 7 Na.", "No other structure of this formula was found to lie lower.", "The relaxed crystal is itself among the listed phases, one from the Materials Project, and the Materials Project or the COD lists a sample in its space group.", "No moments survive from a start with parallel spins.", "The band gap is direct, at Γ. The valence bands are as high at the zone-boundary point k = (0.5, 0, 0), to within 0.01 eV. Here k is in the reciprocal axes of the conventional cell."]}, "run_times": {"relaxation_and_ground_state": ["The learned potential PET-MAD, first guess at the structure, which DFT may not use (56 atoms): 29 s on 4 vCPUs (AMD EPYC).", "r²SCAN single point, 2 runs (56 atoms): 19 s (16 k-points, spin-polarised) and 25 s (60 k-points) on 16 vCPUs (AMD EPYC).", "r²SCAN relaxation (56 atoms, 16 k-points, 6 steps): 21 s on 16 vCPUs (AMD EPYC).", "r²SCAN single point with band energies, 2 runs (56 atoms, 16 k-points): 22 s (bands at 21 k-points) and 44 s (bands at 60 k-points) on 16 vCPUs (AMD EPYC).", "Together these used 37 vCPU-minutes."]}}